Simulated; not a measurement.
{"formula": "Sr2CrN3", "space_group": "P-1", "property": "electric field gradients and quadrupole couplings", "method": {"name": "r²SCAN", "program": "dft", "known_error": "In our tests on 74 crystals, 83 quadrupole couplings of various elements lay typically 10% from the measured ones, and within 25% four times in five, though small ones can be far off."}, "notes": ["The gradients are for atoms at rest. Vzz is the tensor's principal value of largest size. A coupling is the size of eQVzz/h, for the isotope's tabulated quadrupole moment Q (Stone, IAEA, INDC(NDS)-0833, 2021). A site's number counts its element's sites in the structure's order."], "caution": "Some of these results are doubtful; see the notes after them.", "structure": {"cell": {"a": 5.717, "b": 5.952, "c": 6.644, "alpha": 72.94, "beta": 67.99, "gamma": 64.38}, "sites": [["Sr", "2i", 0.084, 0.1851, 0.1699], ["Sr", "2i", 0.3417, 0.557, 0.3031], ["Cr", "2i", 0.3617, 0.0575, 0.6819], ["N", "2i", 0.1327, 0.3541, 0.7372], ["N", "2i", 0.3089, 0.9162, 0.4923], ["N", "2i", 0.4004, 0.8377, 0.909]], "relaxed_in": "r²SCAN", "starting_structure": "a measured one from the Crystallography Open Database"}, "values": {"sites": {"Sr1": {"Vzz_1e21_V_per_m2": -6.04, "asymmetry": 0.47, "isotope": "87Sr", "quadrupole_coupling_size_MHz": 44.5, "highest_NQR_line_MHz": 7.29}, "Sr2": {"Vzz_1e21_V_per_m2": 4.09, "asymmetry": 0.71, "isotope": "87Sr", "quadrupole_coupling_size_MHz": 30.1, "highest_NQR_line_MHz": 4.81}, "Cr": {"Vzz_1e21_V_per_m2": 4.87, "asymmetry": 0.92, "isotope": "53Cr", "quadrupole_coupling_size_MHz": 17.7, "highest_NQR_line_MHz": 10.0}, "N1": {"Vzz_1e21_V_per_m2": 2.71, "asymmetry": 0.44, "Vzz_axis": "at 85° to its shortest bond (to Cr)", "isotope": "14N", "quadrupole_coupling_size_MHz": 1.34, "highest_NQR_line_MHz": 1.15}, "N2": {"Vzz_1e21_V_per_m2": -1.87, "asymmetry": 0.87, "Vzz_axis": "at 46° to its shortest bond (to Cr)", "isotope": "14N", "quadrupole_coupling_size_MHz": 0.925, "highest_NQR_line_MHz": 0.896}, "N3": {"Vzz_1e21_V_per_m2": 2.63, "asymmetry": 0.41, "Vzz_axis": "at 88° to its shortest bond (to Cr)", "isotope": "14N", "quadrupole_coupling_size_MHz": 1.3, "highest_NQR_line_MHz": 1.11}}}, "ground_state": {"method": "r²SCAN", "program": "dft", "energy_above_hull_meV_per_atom": 0, "magnetic_order": "none"}, "notes_on_the_results": {"notes": ["By Löwdin's projections, N1's p orbital along the axis of Vzz holds 1.31 electrons, and the two across it 1.39 each on average; N2's p orbital along the axis of Vzz holds 1.41 electrons, and the two across it 1.35 each on average; N3's p orbital along the axis of Vzz holds 1.29 electrons, and the two across it 1.38 each on average. These counts move charge from anions to cations, so they compare only between sites with like neighbours, and to about 0.03 electron. So small an imbalance says little about the gradient.", "Where the asymmetry is near 1, Vzz's sign and axis say little.", "The remaining notes are on the crystal's structure and ground state.", "At its size, the gap in r²SCAN is typically 20 to 40% too narrow, by our tests, and can be under half the real one."]}, "run_times": {"this_property": ["r²SCAN single point with electric field gradients (12 atoms, 210 k-points): 10 s on 16 vCPUs (AMD EPYC).", "r²SCAN single point (12 atoms, 210 k-points): 13 s on 16 vCPUs (Intel Xeon).", "Together these used 6.1 vCPU-minutes."]}}